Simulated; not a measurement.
{"formula": "K2AgAlAs2", "space_group": "Ibam", "property": "band gap", "method": {"name": "HSE06, without phonons or spin–orbit coupling, but for the values that name the coupling", "program": "dft", "known_error": "In our tests on 80 compounds of Cu or Ag, HSE06 missed the measured gap by 0.35 eV on average, and was usually too narrow."}, "notes": ["Coordinates of k are in the reciprocal axes of the conventional cell."], "values": {"band_gap_eV": 1.47, "gap_type": "indirect, but nearly direct", "valence_top_at": "zone-boundary point k = (0, 1, 0)", "conduction_bottom_at": "Γ", "least_direct_gap_eV": 1.49, "least_direct_gap_at": "Γ", "band_gap_with_spin_orbit_eV": 1.46}, "structure": {"cell": {"a": 6.224, "b": 15.352, "c": 6.2}, "sites": [["K", "8j", 0.218, 0.1743, 0], ["Ag", "4a", 0, 0, 0.25], ["Al", "4b", 0.5, 0, 0.25], ["As", "8j", 0.2115, 0.4027, 0]], "relaxed_in": "r²SCAN+rVV10", "starting_structure": "a calculated one, made by putting other elements into a structure from the Materials Project or the Crystallography Open Database and relaxing it with the learned potential PET-OMat"}, "ground_state": {"method": "r²SCAN+rVV10", "program": "dft", "energy_above_hull_meV_per_atom": 6, "band_gap_eV": 1.17, "magnetic_order": "none"}, "notes_on_the_results": {"notes": ["The gap with spin–orbit coupling is HSE06's, less the 0.01 eV that the coupling takes from the gap in r²SCAN on this structure."]}, "run_times": {"this_property": ["HSE06 single point with band energies (12 atoms, 64 k-points, bands at 5 k-points): 37 s on 16 vCPUs (Intel Xeon).", "r²SCAN single point, 2 runs (12 atoms): 9 s (32 k-points) and 18 s (147 k-points) on 4 vCPUs (Intel Xeon).", "r²SCAN single point with band energies (12 atoms, 32 k-points, bands at 61 k-points): 14 s on 16 vCPUs (Intel Xeon).", "r²SCAN single point with band energies (12 atoms, 32 k-points, bands at 8 k-points): 11 s on 4 vCPUs (Intel Xeon).", "r²SCAN+SOC single point with band energies (12 atoms, 32 k-points, with a search for the band edges over many further k-points): 18 s on 16 vCPUs (Intel Xeon).", "Together these used 21 vCPU-minutes.", "Of these, the runs added for a study of the band edges with spin–orbit coupling (methods run: r²SCAN, r²SCAN+SOC) used 11 vCPU-minutes.", "A calculation may also rest on runs that weren't added for it."]}}